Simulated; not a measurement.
{"formula": "K2BiWO4(PO4)", "space_group": "Ibca", "property": "Bader charges", "method": {"name": "r²SCAN, with Bader's analysis of the density", "program": "our DFT code", "known_error": "In our tests on over 100 crystals, our DFT code's and VASP's mean charges of an element differed by 0.01 e in the median, and by about 0.3 e at most, in perchlorates, where our DFT code's match a calculation with all the electrons."}, "notes": ["Sites are numbered by element in the order of the structure's list, and are given only where an element's atoms differ by 0.05 e or more.", "A Bader charge is not an oxidation state: in a salt it's usually smaller, and in an alloy it also counts how the atoms share the space.", "Our own script averages the atoms' charges, and gives any maximum of the density on a bond between two like atoms of a non-metal or metalloid to those atoms.", "The values leave out spin–orbit coupling.", "The remaining notes are on the crystal's structure and ground state.", "With spin–orbit coupling a gap in r²SCAN is usually too narrow, so it needn't be nearer the real one than the gap without."], "caution": "The crystal's structure or ground state is in some doubt; see the notes after the results.", "structure": {"cell": {"a": 7.059, "b": 12.482, "c": 19.764}, "sites": [["K", "16f", 0.0318, 0.0788, 0.1557], ["Bi", "8d", 0.25, 0.3297, 0], ["W", "8e", 0, 0.25, 0.3316], ["P", "8d", 0.25, 0.0726, 0], ["O", "16f", 0.0599, 0.1379, 0.7813], ["O", "16f", 0.0811, 0.15, 0.0111], ["O", "16f", 0.2037, 0.2178, 0.3825], ["O", "16f", 0.2232, 0.0004, 0.5618]], "relaxed_in": "r²SCAN", "starting_structure": "a measured one from the Crystallography Open Database"}, "values": {"mean_charges_e": {"K": 0.89, "Bi": 2.15, "W": 2.91, "P": 3.86, "O": -1.34}, "charges_of_unlike_sites_e": {"O1": -1.12, "O2": -1.53, "O3": -1.16, "O4": -1.54}, "mean_basin_volumes_Å3": {"K": 20.9, "Bi": 16.1, "W": 12.1, "P": 2.8, "O": 17.7}}, "ground_state": {"method": "r²SCAN", "program": "our DFT code", "energy_above_hull_meV_per_atom": 1, "magnetic_order": "none"}, "notes_on_the_results": {"notes": ["The remaining notes are on the crystal's structure and ground state.", "The ground state's band edges weren't searched for again with spin–orbit coupling, so its gap with that may be too wide.", "Without spin–orbit coupling, a wide gap in r²SCAN of an oxide of Bi is typically within about 10% of the measured edge of absorption."]}, "run_times": {"this_property": ["Our DFT code, r²SCAN single point with Bader charges (52 atoms, 48 k-points): 47 s on 16 vCPUs (AMD EPYC)."]}}